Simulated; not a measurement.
{"formula": "Tl2HgNpBr6", "space_group": "R3", "property": "Bader charges", "method": {"name": "r²SCAN+U (U = 1 eV on Np), with Bader's analysis of the density", "program": "our DFT code", "known_error": "In our tests on over 100 crystals, our DFT code's and VASP's mean charges of an element differed by 0.01 e in the median, and by about 0.3 e at most, in perchlorates, where our DFT code's match a calculation with all the electrons."}, "notes": ["A Bader charge is not an oxidation state: in a salt it's usually smaller, and in an alloy it also counts how the atoms share the space.", "Our own script averages the atoms' charges, and gives any maximum of the density on a bond between two like atoms of a non-metal or metalloid to those atoms.", "The values leave out spin–orbit coupling.", "The remaining notes are on the crystal's structure and ground state.", "The ground state's moments on neptunium are the spins alone, without the orbital moments that spin–orbit coupling brings. The real moments on neptunium, and their order, may be quite different, or they may vanish.", "r²SCAN+U can choose the wrong magnetic order, or give one to a crystal that really has none."], "caution": "The crystal's structure or ground state is in some doubt; see the notes after the results.", "values": {"mean_charges_e": {"Tl": 0.72, "Hg": 0.03, "Np": 2.17, "Br": -0.61}, "mean_basin_volumes_Å3": {"Tl": 33.9, "Hg": 47.7, "Np": 19.6, "Br": 41.3}}, "structure": {"cell": {"a": 7.972, "c": 23.246}, "sites": [["Tl", "3a", 0, 0, 0], ["Tl", "3a", 0, 0, 0.4694], ["Hg", "3a", 0, 0, 0.1515], ["Np", "3a", 0, 0, 0.6482], ["Br", "9b", 0.0542, 0.7498, 0.5775], ["Br", "9b", 0.0738, 0.3606, 0.3829]], "relaxed_in": "r²SCAN+U (U = 1 eV on Np)", "starting_structure": "a calculated one from the Alexandria database"}, "ground_state": {"method": "r²SCAN+U", "program": "our DFT code", "energy_above_hull_meV_per_atom": 125, "magnetic_order": "ferromagnetic", "kind_of_order_is_decided_in_this_method": false}, "notes_on_the_results": {"notes": ["The basins leave out 10% of the cell, where the density is under 0.001 electrons per bohr³.", "The remaining notes are on the crystal's structure and ground state.", "The crystal's relaxation moved far from the starting structure.", "The magnetic order is undecided, since the lowest states are too close to rank with confidence. The spins lie 8.0 Å or more apart and hardly couple, so they would be paramagnetic at all but the lowest temperatures.", "The gap depends on the order: in r²SCAN+U and on the same k-points, another state, with opposed spins and no net moment, has a gap that is 0.05 eV wider."]}, "run_times": {"this_property": ["Our DFT code, r²SCAN+U single point with Bader charges (10 atoms, 128 k-points, spin-polarised): 28 s on 16 vCPUs (Intel Xeon)."]}}